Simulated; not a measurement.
{"formula": "La3MgRh8", "space_group": "R3m", "property": "optical response and colour of a metal", "method": {"name": "r²SCAN", "program": "dft", "known_error": "In our tests on 21 metals, its reflectance near 633 nm missed the measured one by 4 percentage points in the median, but by 19 to 28 in copper, TiN and AuAl₂, and in an earlier test by 38 in VN."}, "notes": ["The spectrum is that of independent particles, without local fields or spin–orbit coupling. The free electrons' damping isn't calculated, but taken as 0.1 eV. The transitions between bands are smeared by 0.1 eV, and their lifetimes, which would smooth peaks and dips, are left out.", "A reflectance is a flat surface's at normal incidence, and the colour is that of its mirror reflection in daylight. They and ε are means over polarisations. The film is free-standing and has that mean ε, and the sunlight is AM1.5G. The sphere is far smaller than the wavelength, and a value for a range is a mean over photon energy.", "r²SCAN misplaces the f levels of La, so the transitions from or to them are unreliable.", "The lowest plasmon is taken as the first energy at which ε₁ rises through zero with an ε₂ under 2, or under 5 if that zero is sharp. The strongest peak of energy loss can lie far higher. Over 8 eV ε₁ often grazes zero, so the plasmon can be many eV wide, and another zero could have counted. Its energy hasn't been tested against measurement."], "structure": {"cell": {"a": 5.356, "c": 26.286}, "sites": [["La", "3a", 0, 0, 0], ["La", "3a", 0, 0, 0.127], ["La", "3a", 0, 0, 0.5066], ["Mg", "3a", 0, 0, 0.6301], ["Rh", "3a", 0, 0, 0.3152], ["Rh", "3a", 0, 0, 0.8153], ["Rh", "9b", 0.1673, 0.8327, 0.3969], ["Rh", "9b", 0.1669, 0.8331, 0.9006]], "relaxed_in": "r²SCAN", "starting_structure": "a calculated one from the Alexandria database"}, "values": {"unscreened_plasma_energy_of_free_electrons_eV": 3.47, "least_unscreened_plasma_energy_over_polarisations_eV": 3.17, "polarisation_of_plasmon_and_onset": "across c", "lowest_plasmon_eV": 10.18, "interband_onset_eV": null, "reflectance_percent": {"450 nm": 52, "550 nm": 57, "633 nm": 63, "650 nm": 63}, "permittivity_at_633_nm": {"ε1": -7.5, "ε2": 23}, "interband_ε2": {"0.5 eV": 75, "0.75 eV": 67, "1 eV": 65, "1.25 eV": 43, "1.5 eV": 35, "2 eV": 22, "3 eV": 16, "5 eV": 9.3}, "plasmonic_quality_−ε1/ε2_at_633_nm": 0.32, "colour_CIELAB": {"L*": 81, "a*": 2, "b*": 6, "C*": 6}, "sunlight_absorbed_by_an_opaque_piece_percent": 36, "daylight_through_a_10_nm_film_percent": 22, "width_of_hyperbolic_range_eV": 0.0, "absorption_of_a_small_sphere_in_water_um2_per_um3": {"400 to 700 nm": 14, "700 to 1350 nm": 3.6}, "mean_interband_ε2_from_800_to_2500_nm": 56}, "ground_state": {"method": "r²SCAN", "program": "dft", "energy_above_hull_meV_per_atom": 32, "magnetic_order": "none"}, "notes_on_the_results": {"notes": ["The free electrons' plasma energy is 3.47 eV (3.6 across c and 3.2 along c). The plasmon is given for light polarised across c, where the crystal conducts best. That polarisation's ε₁ first rises through zero at 0.59 eV, but with an ε₂ of 67 that is too damped to count as a plasmon. The lowest zero that is sharp, or has little loss, is the plasmon at 10.18 eV.", "For light polarised across c, the ε₂ of the transitions between bands is already over 1 at 0.3 eV, the lowest energy that is looked at, so no onset is given. A clear window, in which it stays under 1 just above the plasmon, is looked for only where the plasmon lies under 5 eV.", "The absorption of a small sphere of it in water has no strong, clear peak between 0.5 and 5 eV, but rises to 57 μm² per μm³ by 5 eV. The sphere's plasmon needs ε₁ near −3.5 and a small ε₂.", "From 0.60 eV to 0.66 eV, ε₁ is negative for one polarisation and positive for another, and that is the widest of several such stretches. But to count as hyperbolic it has to be larger in size than ε₂ in both, and no such range is 0.05 eV wide. Within that stretch it comes nearest at 0.63 eV, where ε is 4.7 + 66i across c and −5.5 + 71i along c."]}, "run_times": {"this_property": ["r²SCAN single point with independent-particle optics (12 atoms, 256 k-points, 231 bands, k·p interpolation between the k-points): 3.3 min on 4 vCPUs (AMD EPYC)."]}}